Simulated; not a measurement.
{"material": "amorphous SiO₂/largely crystalline HfO₂ with an oxide layer of 50% Ce and 50% Ge", "family": "dipole layers between amorphous silica and largely crystalline hafnia", "design": {"dopant": "Ge", "codopant": "Ce", "share": 50}, "added_cations_1e14_per_cm2": {"Ce": 3.63, "Ge": 3.63}, "method": "Learned potentials made this structure. NEP89 quenched the two films, and PET-MAD relaxed them, and then, with every mass set to 25 u, melted the middle of the stack at 5000 K, held it at 3200 K for 4.5 ps, cooled it to 1400 K in 9 ps and then to 100 K, and relaxed it. r²SCAN at 500 eV (PAW, Γ point, dipole correction) then relaxed it for up to 12 steps, towards 0.12 eV/Å. Atoms tagged 0 stayed where the potentials put them, and those tagged 2 moved as one body. The undoped stacks' and crystalline oxides' values were calculated beforehand in the DFT code, with the same PAW files. A threshold shift is the vacuum step of a blank, which is the same stack with a layer of HfO₂, less this stack's.", "check_against_measurements": "This method missed its check: for six elements, differences between mean shifts were 0.32 V off, where 0.25 was allowed and predicting no change gives 0.44. That supports a large change's direction, and not its size. The other quantities are unchecked. No measured shift was compared for Ce. No measured shift was compared for Ge.", "limits": "There is no silicon channel, gate metal or fixed charge, and the layer was put at the interface by hand. The potentials have no explicit long-range electrostatics. PET-MAD's energies favour large dipoles more than r²SCAN's do, so it probably exaggerates differences between layers. The slab's free faces can set its gap. The melt's height is fixed by an assumed volume for each oxide, which the added thickness mostly repeats.", "note": "This is one small glass. Its step scatters from glass to glass by 0.6 to 1.2 V, depending on the layer, so only the mean of many is a prediction. A state's shares are as the DFT code divides it among the atoms, and another division would give other shares.", "zero_of_the_shifts": "The blank only adds HfO₂ to HfO₂, which should shift nothing, yet its vacuum step lies 0.26 ± 0.05 V from that of the stack with no layer, for an unknown cause. So the zero of these shifts is unsure by about that much, and those from the blank were mostly more negative than the measured ones.", "threshold_shift_of_all_cells_V": {"mean": -0.392, "standard_error": 0.061, "cells": 122, "mean_from_the_stack_with_no_layer": -0.126}, "r2SCAN": {"vacuum_step_hafnia_less_silica_eV": -0.933, "slab_gap_eV": 1.126, "highest_filled_state_shares": {"O": 0.94, "Si": 0.01, "Hf": 0.05, "Ge": 0.0, "Ce": 0.0}, "lowest_empty_state_shares": {"O": 0.03, "Si": 0.0, "Hf": 0.0, "Ge": 0.0, "Ce": 0.97}, "threshold_shift_V": -0.892, "largest_force_left_eV_per_angstrom": 0.453, "dopants": {"Ce": {"effective_coordination_number": 5.2, "oxygen_bond_angstrom": 2.237, "share_of_its_oxygens_on_Si": 0.26, "share_of_its_oxygens_on_Hf": 0.68}, "Ge": {"effective_coordination_number": 4.26, "oxygen_bond_angstrom": 1.785, "share_of_its_oxygens_on_Si": 0.19, "share_of_its_oxygens_on_Hf": 0.62}}, "Si_O_Si_bridges": 42, "oxygens_on_one_Si": 12, "O_O_bonds": 0}, "structure_from_the_learned_potentials": {"cell_angstrom": [10.5, 10.5, 29.0], "elements": "O Si O O O O O O Si Si O O O Si O O O Si O O Si O O O Si Si O Si Si Si Si O O O O O O Si Si O Si O Si O O O O O Si Si O O O Si O O O Si O O Si O Si O O Si Si O O O O O Hf O O O Hf O O O O O O O O O Hf O Hf O O O O O O O Hf O O O O O Hf O Hf O O O Hf O Hf Hf Hf O O O Hf O Hf Hf O O O Hf Hf O Hf O Hf O O Hf O O O Hf O Hf Hf Hf O Hf O O O O Ge O Ge O O O Ge Ce Ce O O O O Ce O Ce O Ge O O O O", "tags": "110000110001111101010001101100011000100010010101110001001001010101101000212111222211222212122122111221111212222212121111211221222122111112122111111111111111111111111111", "positions_angstrom": [[8.347, 2.723, 16.557], [0.817, 1.16, 9.178], [7.84, 9.416, 5.564], [8.157, 5.403, 7.353], [1.144, 0.239, 5.81], [3.814, 4.537, 5.551], [6.873, 8.895, 10.122], [6.634, 0.936, 9.677], [5.002, 1.686, 6.086], [2.759, 5.348, 6.514], [5.724, 2.92, 5.34], [3.688, 0.605, 12.195], [4.429, 9.977, 9.881], [3.18, 10.184, 10.922], [5.266, 2.2, 13.736], [2.306, 8.446, 14.433], [7.448, 3.324, 8.861], [8.481, 5.364, 11.171], [1.737, 1.59, 7.932], [3.405, 3.738, 15.676], [8.158, 5.497, 5.725], [0.932, 2.723, 5.612], [3.029, 6.828, 5.932], [9.172, 5.049, 9.73], [8.247, 9.688, 13.987], [9.995, 9.21, 8.616], [9.574, 8.764, 10.129], [1.239, 3.174, 13.79], [6.322, 9.556, 6.13], [4.019, 7.942, 6.548], [8.679, 4.283, 8.403], [5.334, 5.72, 9.876], [1.185, 4.782, 14.013], [1.177, 5.092, 6.412], [6.14, 9.698, 7.748], [0.122, 8.522, 5.568], [8.396, 0.859, 13.831], [4.744, 5.787, 8.41], [5.435, 4.437, 5.795], [9.903, 0.354, 8.666], [5.586, 4.481, 10.913], [5.652, 0.36, 5.469], [0.051, 3.935, 6.19], [4.683, 4.738, 12.195], [9.838, 3.474, 7.585], [5.213, 3.122, 10.069], [8.956, 8.503, 7.604], [1.872, 0.291, 10.127], [1.9, 1.234, 15.886], [6.173, 2.346, 9.006], [4.578, 7.365, 7.984], [5.369, 8.294, 5.716], [9.338, 4.465, 5.236], [8.177, 8.466, 10.966], [8.583, 6.984, 5.325], [2.973, 9.179, 6.457], [0.142, 2.191, 10.192], [1.333, 9.26, 6.414], [5.412, 1.902, 7.631], [2.737, 2.824, 13.199], [9.041, 8.372, 5.982], [2.726, 8.774, 11.587], [1.845, 1.586, 6.313], [8.043, 6.914, 11.267], [5.596, 4.886, 7.357], [3.787, 1.588, 13.474], [5.972, 9.975, 9.341], [3.397, 1.702, 5.903], [9.533, 8.907, 14.565], [3.217, 5.222, 8.096], [0.969, 8.95, 7.971], [6.674, 5.241, 5.096], [6.538, 7.733, 23.478], [1.433, 10.131, 19.436], [10.494, 5.995, 23.851], [9.508, 5.06, 12.346], [6.795, 9.767, 17.001], [9.424, 2.918, 19.962], [2.436, 9.491, 23.898], [5.241, 9.482, 23.847], [2.755, 4.236, 22.074], [0.035, 4.246, 21.888], [4.145, 9.572, 20.351], [4.337, 3.818, 18.327], [2.437, 5.985, 23.892], [8.01, 0.736, 22.087], [6.536, 0.734, 23.474], [7.682, 9.487, 23.904], [2.609, 8.561, 16.363], [0.041, 0.738, 21.891], [5.9, 3.596, 16.061], [10.486, 2.498, 23.842], [2.76, 0.736, 22.083], [5.96, 1.054, 16.234], [5.291, 7.728, 21.889], [8.013, 7.741, 22.093], [2.34, 1.422, 19.229], [0.932, 2.22, 15.077], [1.456, 3.377, 19.376], [5.284, 4.232, 21.881], [2.43, 2.49, 23.893], [3.994, 5.826, 20.229], [5.476, 0.649, 19.758], [0.677, 10.222, 12.704], [7.993, 2.597, 18.588], [0.043, 7.752, 21.898], [6.561, 6.396, 20.099], [8.007, 4.242, 22.081], [3.875, 5.985, 22.365], [7.678, 2.487, 23.893], [9.125, 5.991, 22.377], [1.287, 4.239, 23.471], [0.958, 8.191, 19.327], [5.29, 0.729, 21.886], [9.343, 5.906, 17.42], [5.24, 5.978, 23.843], [4.88, 7.768, 19.709], [7.164, 0.775, 18.532], [9.454, 8.072, 16.404], [7.144, 2.099, 14.946], [5.236, 2.486, 23.84], [8.741, 9.827, 16.915], [9.5, 6.334, 14.905], [1.293, 7.741, 23.481], [1.287, 0.74, 23.476], [3.367, 6.543, 16.146], [3.876, 9.486, 22.37], [7.682, 5.984, 23.902], [9.12, 2.491, 22.368], [7.468, 7.541, 17.025], [10.492, 9.499, 23.862], [3.871, 2.486, 22.363], [3.842, 2.111, 20.336], [2.291, 2.032, 17.255], [4.18, 0.852, 18.249], [4.447, 2.404, 16.815], [2.963, 7.782, 18.613], [6.533, 4.235, 23.47], [8.18, 6.652, 18.913], [9.129, 9.491, 22.382], [2.761, 7.738, 22.086], [5.667, 4.558, 19.736], [5.98, 6.223, 15.175], [9.29, 5.612, 20.268], [3.318, 1.042, 14.99], [0.074, 2.702, 12.793], [5.119, 7.048, 16.432], [7.508, 3.935, 14.229], [1.539, 8.692, 12.904], [0.596, 7.262, 12.558], [6.943, 9.431, 14.859], [1.52, 10.267, 16.334], [0.133, 4.382, 20.032], [2.809, 5.432, 18.192], [7.931, 5.008, 16.012], [8.247, 9.373, 12.317], [1.149, 5.94, 19.524], [5.133, 6.372, 18.048], [7.308, 4.55, 18.397], [9.842, 1.059, 11.87], [0.851, 7.894, 17.24], [4.704, 4.542, 14.312], [4.747, 8.77, 16.487], [10.447, 5.948, 13.503], [6.407, 2.642, 19.913], [9.478, 8.168, 19.134], [7.152, 4.458, 11.333], [6.152, 9.09, 18.908]]}, "structure_after_r2SCAN": {"cell_angstrom": [10.5, 10.5, 29.0], "elements": "O Si O O O O O O Si Si O O O Si O O O Si O O Si O O O Si Si O Si Si Si Si O O O O O O Si Si O Si O Si O O O O O Si Si O O O Si O O O Si O O Si O Si O O Si Si O O O O O Hf O O O Hf O O O O O O O O O Hf O Hf O O O O O O O Hf O O O O O Hf O Hf O O O Hf O Hf Hf Hf O O O Hf O Hf Hf O O O Hf Hf O Hf O Hf O O Hf O O O Hf O Hf Hf Hf O Hf O O O O Ge O Ge O O O Ge Ce Ce O O O O Ce O Ce O Ge O O O O", "tags": "110000110001111101010001101100011000100010010101110001001001010101101000212111222211222212122122111221111212222212121111211221222122111112122111111111111111111111111111", "positions_angstrom": [[8.307, 2.479, 16.547], [0.783, 1.188, 9.144], [7.84, 9.416, 5.564], [8.157, 5.403, 7.353], [1.144, 0.239, 5.81], [3.814, 4.537, 5.551], [6.875, 8.878, 10.131], [6.641, 0.927, 9.664], [5.002, 1.686, 6.086], [2.759, 5.348, 6.514], [5.724, 2.92, 5.34], [3.518, 0.509, 12.176], [4.417, 10.022, 9.827], [3.141, 10.135, 10.84], [5.607, 1.654, 13.421], [2.607, 8.108, 14.195], [7.448, 3.324, 8.861], [8.526, 5.341, 11.163], [1.737, 1.59, 7.932], [3.254, 3.83, 16.051], [8.158, 5.497, 5.725], [0.932, 2.723, 5.612], [3.029, 6.828, 5.932], [9.182, 5.077, 9.702], [8.489, 9.7, 13.918], [9.995, 9.21, 8.616], [9.585, 8.757, 10.121], [1.511, 3.034, 13.752], [6.322, 9.556, 6.13], [4.019, 7.942, 6.548], [8.679, 4.283, 8.403], [5.297, 5.695, 9.895], [1.398, 4.649, 13.964], [1.177, 5.092, 6.412], [6.14, 9.698, 7.748], [0.122, 8.522, 5.568], [8.879, 0.816, 13.756], [4.744, 5.787, 8.41], [5.435, 4.437, 5.795], [9.903, 0.354, 8.666], [5.593, 4.478, 10.963], [5.652, 0.36, 5.469], [0.051, 3.935, 6.19], [4.743, 4.704, 12.293], [9.838, 3.474, 7.585], [5.229, 3.115, 10.104], [8.956, 8.503, 7.604], [1.787, 0.294, 10.142], [2.066, 0.977, 15.78], [6.171, 2.346, 9.017], [4.578, 7.365, 7.984], [5.369, 8.294, 5.716], [9.338, 4.465, 5.236], [8.196, 8.452, 10.962], [8.583, 6.984, 5.325], [2.973, 9.179, 6.457], [0.091, 2.227, 10.123], [1.333, 9.26, 6.414], [5.412, 1.902, 7.631], [3.106, 2.809, 13.344], [9.041, 8.372, 5.982], [2.755, 8.659, 11.374], [1.845, 1.586, 6.313], [8.136, 6.906, 11.33], [5.596, 4.886, 7.357], [4.035, 1.428, 13.412], [5.981, 9.972, 9.338], [3.397, 1.702, 5.903], [9.52, 8.623, 14.489], [3.217, 5.222, 8.096], [0.969, 8.95, 7.971], [6.674, 5.241, 5.096], [6.676, 7.513, 23.415], [1.509, 9.822, 19.295], [10.633, 5.775, 23.788], [9.61, 4.905, 12.252], [7.0, 9.694, 17.045], [9.554, 2.736, 19.889], [2.575, 9.271, 23.835], [5.38, 9.262, 23.784], [2.893, 4.016, 22.011], [0.174, 4.027, 21.825], [4.231, 9.364, 20.278], [4.592, 3.603, 18.255], [2.575, 5.765, 23.829], [8.149, 0.516, 22.024], [6.675, 0.514, 23.411], [7.821, 9.267, 23.841], [2.855, 8.29, 16.152], [0.18, 0.518, 21.828], [5.756, 3.34, 15.506], [10.625, 2.278, 23.779], [2.899, 0.516, 22.02], [6.113, 1.01, 16.422], [5.43, 7.508, 21.826], [8.152, 7.521, 22.03], [2.486, 1.111, 19.231], [1.142, 2.014, 14.965], [1.595, 2.94, 19.453], [5.422, 4.012, 21.818], [2.569, 2.27, 23.83], [4.143, 5.618, 20.139], [5.614, 0.444, 19.729], [0.766, 9.965, 12.737], [8.113, 2.378, 18.561], [0.182, 7.532, 21.835], [6.687, 6.211, 20.014], [8.146, 4.022, 22.018], [4.013, 5.765, 22.302], [7.816, 2.267, 23.83], [9.264, 5.771, 22.314], [1.425, 4.019, 23.408], [1.12, 7.904, 19.101], [5.428, 0.509, 21.823], [9.308, 5.765, 17.195], [5.378, 5.758, 23.78], [4.988, 7.556, 19.637], [7.417, 0.499, 18.631], [9.608, 7.783, 16.345], [7.151, 1.694, 14.782], [5.374, 2.266, 23.777], [8.917, 9.565, 16.853], [9.68, 6.093, 14.813], [1.431, 7.521, 23.418], [1.426, 0.52, 23.413], [3.618, 6.368, 15.967], [4.015, 9.266, 22.307], [7.821, 5.764, 23.839], [9.259, 2.271, 22.305], [7.388, 7.482, 16.835], [10.631, 9.279, 23.799], [4.01, 2.266, 22.3], [4.011, 1.883, 20.286], [2.374, 1.654, 17.211], [4.334, 0.675, 18.21], [4.504, 2.233, 16.78], [3.112, 7.56, 18.455], [6.671, 4.015, 23.406], [8.335, 6.294, 18.85], [9.268, 9.271, 22.319], [2.9, 7.518, 22.023], [5.816, 4.344, 19.72], [6.127, 6.0, 15.03], [9.465, 5.393, 20.198], [3.588, 1.004, 14.994], [0.546, 2.598, 12.58], [5.674, 7.006, 16.397], [8.044, 3.441, 14.133], [1.687, 8.47, 12.776], [0.755, 7.037, 12.419], [7.135, 9.943, 14.784], [1.673, 9.968, 15.951], [0.343, 4.101, 19.968], [3.07, 5.21, 17.919], [8.047, 4.606, 15.748], [8.281, 9.389, 12.282], [1.296, 5.558, 19.281], [5.274, 6.197, 17.913], [7.435, 4.339, 18.356], [10.088, 0.957, 11.845], [1.062, 7.631, 17.01], [4.37, 4.768, 14.433], [4.957, 8.631, 16.312], [10.594, 5.759, 13.394], [6.544, 2.422, 19.868], [9.645, 7.84, 18.807], [7.171, 4.487, 11.332], [6.232, 8.902, 18.838]]}, "run_times": ["melt and quench of 2 cells with the learned potential PET-MAD, 64 runs (168 atoms): 2,917 to 5,629 s each on 4 vCPUs (AMD EPYC, Intel Xeon).", "r²SCAN relaxation, 128 runs (168 atoms): 474 to 12,619 s each on 16 vCPUs (AMD EPYC, Intel Xeon).", "HSE06 single point, 4 runs (168 atoms): 518 to 1,249 s each on 16 vCPUs (AMD EPYC, Intel Xeon)."]}